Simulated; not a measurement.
{"formula": "Nb3Sn", "space_group": "Pm-3n", "property": "relaxed structure and ground state", "method": {"name": "LDA", "program": "dft", "in_general": "The crystal is relaxed with density functional theory in a plane-wave PAW code, using LDA, the local density approximation, with spin. DFT starts from a learned potential's guess (PET-MAD or PET-OMat) where that lies near the starting structure, and from the starting structure too where the guess goes far. A few collinear magnetic orders are tried wherever a moment survives, and the relaxation keeps the starting symmetry unless such an order lowers it. All this is at 0 K, for perfectly ordered crystals, without zero-point energy, spin–orbit coupling, a Hubbard U or long-range dispersion forces.", "caveats": ["Its PAW files were made for PBE, and in tests two programs' LDA formation energies typically differed by 0.01 eV per atom, and by 0.02 in oxides."]}, "structure": {"cell": {"a": 5.221}, "sites": [["Nb", "6c", 0.25, 0, 0.5], ["Sn", "2a", 0, 0, 0]], "relaxed_in": "LDA", "starting_structure": "a measured one from the Crystallography Open Database", "before_relaxation": {"space_group": "Pm-3n", "cell": {"a": 5.289}, "sites": [["Nb", "6c", 0.25, 0, 0.5], ["Sn", "2a", 0, 0, 0]]}}, "values": {"volume_Å3_per_atom": 17.79, "density_g_per_cm3": 9.27, "formation_energy_eV_per_atom": -0.211, "band_gap_eV": 0.0, "magnetic_order": "none"}, "measured": ["Measured at an unlisted temperature: a = 5.289 Å (Transactions of the Metallurgical Society of AIME 230, 1494, 1964; COD 1523423). The relaxed volume is 3.8% smaller."], "notes_on_the_results": {"notes": ["Relaxed Nb₃Sn: space group Pm-3n, 8 atoms in the primitive cell, 17.79 Å³ per atom, 9.27 g/cm³", "Neighbours: Nb has 10 Nb (2 at 2.61 and 8 at 3.20 Å) and 4 Sn at 2.92 Å. Sn has 12 Nb at 2.92 Å [icosahedron].", "Formation energy: −0.211 eV per atom, from bcc Nb (space group Im-3m) and white Sn (space group I4_1/amd; LDA puts this form 18 meV per atom lower than grey Sn).", "Magnetism: no moments. No lower state came from starting with parallel or opposed spins.", "Band gap (LDA): none, so it is a metal. The density of states at the Fermi level, averaged over about 0.1 eV, is 1.82 per eV per atom."]}, "run_times": {"this_calculation": ["The learned potential PET-MAD, first guess at the structure, which DFT may not use (8 atoms): 15 s on 4 vCPUs (AMD EPYC).", "LDA single point, 11 runs: from 3 s (8 atoms, 54 k-points, spin-polarised) to 42 s (16 atoms, 128 k-points, spin-polarised, light settings) on 4 vCPUs, summing to 3.0 min.", "LDA relaxation (8 atoms, 256 k-points, 5 steps): 8 s on 4 vCPUs (AMD EPYC).", "LDA single point with band energies, 2 runs (8 atoms, 500 k-points, bands at 78 k-points): 6 s each on 4 vCPUs (AMD EPYC).", "Together these used 15 vCPU-minutes."]}}